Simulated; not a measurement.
{"formula": "KO2", "space_group": "Immm", "property": "phonon spectrum", "method": {"name": "harmonic phonons by finite displacements in r²SCAN", "program": "The DFT code for the forces and phonopy 4.13 for the interpolation, with our own scripts for the force constants and sums", "known_error": "Our tests against measurement had no spectrum whose electrons changed their state."}, "notes": ["Wavevectors q are in the reciprocal axes of the conventional cell.", "The remaining notes are on the crystal's structure and ground state.", "Where the moments lie on non-metals, the gap in r²SCAN can be far narrower than a hybrid functional's.", "r²SCAN can choose the wrong magnetic order, or give one to a crystal that really has none."], "caution": "Some of these results are doubtful; see the notes after them.", "structure": {"cell": {"a": 3.688, "b": 4.07, "c": 6.714}, "sites": [["K", "2a", 0, 0, 0], ["O", "4i", 0, 0, 0.4007]], "relaxed_in": "r²SCAN", "starting_structure": "a measured one from the Crystallography Open Database"}, "values": {"has_imaginary_modes": null, "highest_frequency_cm-1": null, "mean_frequency_cm-1": null, "zero_point_energy_meV_per_atom": null, "vibrational_entropy_J_per_K_mol_atoms": null, "isochoric_heat_capacity_J_per_K_mol_atoms": null}, "ground_state": {"method": "r²SCAN", "program": "dft", "energy_above_hull_meV_per_atom": 0, "magnetic_order": "ferromagnetic", "kind_of_order_is_decided_in_this_method": false}, "notes_on_the_results": {"notes": ["The spectrum isn't settled, since shifts of the atoms by about 0.003 Å changed the energy or the moments by more than harmonic forces allow.", "So the following numbers, which the forces give all the same, don't count as values. They may be far off, and show neither that the crystal is stable nor that it would distort. They were found by frozen waves at 12 distinct wavevectors, interpolated by phonopy from a superlattice that is at least 10 Å across. The lowest mode is 112i cm⁻¹ at q = (1/4, 1/4, 1).", "At Γ the optical modes are at 154, 157, 161, 177, 196 and 1220 cm⁻¹. No mode elsewhere is higher.", "On the zone's boundary, where a wave doubles the cell, the lowest mode at each point is 77i cm⁻¹ at q = (1/2, 0, 1/2), 55 cm⁻¹ at q = (0, 1/2, 1/2), 62 cm⁻¹ at q = (0, 0, 1) and 77 cm⁻¹ at q = (1/2, 1/2, 0).", "With every imaginary mode, which is 2.3% of all, taken as a real one of the same size, the sums over the zone give a mean frequency of 247 cm⁻¹, a zero-point energy of 46.0 meV per atom, and at 298 K an entropy of 33.4 and a heat capacity of 21.7 J/(K·mol of atoms). The lowest gap in the spectrum runs from 196 to 1099 cm⁻¹.", "The remaining notes are on the crystal's structure and ground state.", "Its volume ends 8% smaller than in the measured structure from which it began, which is beyond the usual error.", "The crystal's relaxation began in space group I4/mmm with 3 atoms in the primitive cell, and didn't keep that symmetry.", "The magnetic order is undecided, since the lowest states are too close to rank with confidence."]}, "run_times": {"this_property": ["r²SCAN single point, 40 runs (spin-polarised): from 28 s (3 atoms, 3,072 k-points) to 6.2 min (12 atoms, 768 k-points) on 16 vCPUs, summing to 89 min.", "phonopy, phonon spectrum and thermal properties from given force constants (3 atoms): 2 s on 4 vCPUs (AMD EPYC).", "Together these used 24 vCPU-hours."]}}